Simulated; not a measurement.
{"formula": "KNa2Ag2Br5", "space_group": "C2/m", "property": "relaxed structure and formation energy", "method": {"name": "r²SCAN+rVV10", "program": "dft"}, "notes": ["The hull is built from a list of measured and predicted phases of these elements, in the same method. Most of those were relaxed by a learned potential and then loosely by DFT, which in a few left the potential's cell as it was.", "In our tests the cohesive energies of 22 transition metals missed by 0.4 eV per atom on average, and a compound carries its elements' errors in proportion.", "A label such as Br1 counts that element's sites, in the structure's order.", "The formation energy is relative to bcc K, bcc Na, fcc Ag and solid Br₂.", "Our list of phases has no other structure of this formula, so none was compared.", "r²SCAN+rVV10 puts Cu's and Ag's filled d levels too high, so such a compound's gap is typically 1 to 2 eV too narrow, and can close."], "values": {"formation_energy_eV_per_atom": -1.265, "energy_above_hull_meV_per_atom": 26, "cohesive_energy_eV_per_atom": 2.96, "band_gap_eV": 2.8, "gap_is_direct": false, "least_direct_gap_eV": 2.88, "density_g_per_cm3": 4.42, "volume_Å3_per_atom": 26.32, "magnetic_order": "none", "dimensions_of_bonding": 3, "is_polar": false, "nearest_neighbours_Å": {"Ag–Br": 2.84, "Na–Br": 2.91, "K–Br": 3.12}, "neighbours": {"K": "6 Br (2 at 3.12 and 4 at 3.17 Å) [KBr₆ octahedron, angles 83 to 97°]", "Na": "6 Br at 2.91 to 3.00 Å [NaBr₆ octahedron, angles 87 to 95°]", "Ag": "6 Br at 2.84 to 3.05 Å [AgBr₆ octahedron, angles 83 to 98°]", "Br1": "4 Na at 2.92 Å and 2 Ag at 2.97 Å", "Br2": "2 Ag at 2.90 Å, 3 Na (1 at 2.91 and 2 at 3.00 Å) and 1 K at 3.12 Å", "Br3": "3 Ag (2 at 2.84 and 1 at 3.05 Å), 1 Na at 2.98 Å and 2 K at 3.17 Å"}, "lowest_mixture_of_other_formulas": [{"formula": "AgBr", "space_group": "Fm-3m", "share_of_atoms": 0.4, "formation_energy_eV_per_atom": -0.436, "structure_is_from": "the Materials Project"}, {"formula": "NaBr", "space_group": "Fm-3m", "share_of_atoms": 0.4, "formation_energy_eV_per_atom": -1.8, "structure_is_from": "the Materials Project"}, {"formula": "KBr", "space_group": "Fm-3m", "share_of_atoms": 0.2, "formation_energy_eV_per_atom": -1.979, "structure_is_from": "the Materials Project"}], "energy_above_that_mixture_meV_per_atom": 26}, "structure": {"cell": {"a": 13.799, "b": 4.195, "c": 10.4, "beta": 119.04}, "sites": [["K", "2a", 0, 0, 0], ["Na", "4i", 0.4052, 0, 0.6006], ["Ag", "4i", 0.203, 0, 0.7921], ["Br", "2c", 0, 0, 0.5], ["Br", "4i", 0.2078, 0, 0.3124], ["Br", "4i", 0.3857, 0, 0.1119]], "relaxed_in": "r²SCAN+rVV10", "before_relaxation": {"source": "a calculated one, made by putting other elements into a structure from the Materials Project or the Crystallography Open Database and relaxing it with the learned potential PET-OMat", "space_group": "C2/m", "cell": {"a": 13.957, "b": 4.268, "c": 10.797, "beta": 116.71}, "sites": [["K", "2a", 0, 0, 0], ["Na", "4i", 0.4011, 0, 0.5972], ["Ag", "4i", 0.1845, 0, 0.7705], ["Br", "2c", 0, 0, 0.5], ["Br", "4i", 0.2085, 0, 0.3095], ["Br", "4i", 0.3925, 0, 0.1289]]}}, "notes_on_the_results": {"notes": ["DFT reaches this structure both by itself and after a learned potential has taken the relaxation's first steps. No distortion of lower symmetry was looked for, except any that an order of spins or orbitals brings, so the crystal may be unstable against one.", "Through its 6 Br, Na shares edges with 5 Na and 5 Ag, and corners with 2 Na (Na–Br–Na 180°) and 3 Ag. Through its 6 Br, Ag shares edges with 5 Na and 4 Ag, and corners with 3 Na and 1 Ag (Ag–Br–Ag 180°). That count leaves out K.", "No moments survive from a start with parallel spins.", "The band gap is indirect, from the zone-boundary point k = (1, 0, −0.5) to Γ. The least direct gap lies at Γ. Here k is in the reciprocal axes of the conventional cell."], "on_the_method": {"known_error": "On compounds with a large volume per atom in our tests, it missed measured formation enthalpies by 0.06 eV per atom and volumes by 1.7% on average. Its competing phases and elements may have used any of our builds. Put on one zero, their energies agreed within 0.13 meV per atom in nine of ten, but about one magnetic run in fifty ended in another state."}}, "run_times": {"relaxation_and_ground_state": ["The learned potential PET-MAD, first guess at the structure, which DFT may not use (10 atoms): 15 s on 4 vCPUs (AMD EPYC).", "r²SCAN+rVV10 single point, 3 runs (10 atoms): from 13 s (36 k-points, spin-polarised) to 30 s (144 k-points) on 4 vCPUs (Intel Xeon), summing to 63 s.", "r²SCAN+rVV10 relaxation, 2 runs (10 atoms, 5 steps): 6 s (36 k-points) and 10 s (30 k-points) on 16 vCPUs (Intel Xeon).", "r²SCAN+rVV10 relaxation (10 atoms, 30 k-points, 2 steps): 57 s on 4 vCPUs (Intel Xeon).", "r²SCAN+rVV10 single point with band energies (10 atoms, 36 k-points, bands at 84 k-points): 9 s on 16 vCPUs (Intel Xeon).", "r²SCAN+rVV10 single point with band energies (10 atoms, 36 k-points, bands at 30 k-points): 17 s on 4 vCPUs (Intel Xeon).", "Together these used 17 vCPU-minutes."]}}